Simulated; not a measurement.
{"formula": "Rb4PdP2Se8", "space_group": "P-1", "property": "effective masses", "method": {"name": "r²SCAN+rVV10 without spin–orbit coupling or phonons, as the bare bands' conductivity masses, averaged over each edge's carriers at 300 K", "program": "The DFT code and BoltzTraP2 26.3.1", "known_error": "In our tests against HSE06 with spin–orbit coupling, r²SCAN's mean masses were 8% off for the electrons of 12 semiconductors and 13% off for the holes of nine, which were mostly too light."}, "notes": ["A carrier's mass is the harmonic mean over directions.", "The distance to the next band is the least at one k-point, among the states within 0.1 eV of the edge.", "Coordinates of k are in the reciprocal axes of the conventional cell.", "The remaining notes are on the crystal's structure and ground state.", "The gap in r²SCAN+rVV10 is typically 20 to 30% too narrow, by our tests."], "caution": "Some of these results are doubtful; see the notes after them.", "structure": {"cell": {"a": 6.807, "b": 7.224, "c": 9.6, "alpha": 88.86, "beta": 79.33, "gamma": 85.4}, "sites": [["Rb", "2i", 0.2546, 0.7801, 0.5178], ["Rb", "2i", 0.2904, 0.3265, 0.1383], ["Pd", "1a", 0, 0, 0], ["P", "2i", 0.17, 0.2722, 0.737], ["Se", "2i", 0.1422, 0.8142, 0.18], ["Se", "2i", 0.2199, 0.5368, 0.822], ["Se", "2i", 0.2398, 0.2665, 0.5064], ["Se", "2i", 0.3247, 0.0352, 0.8416]], "relaxed_in": "r²SCAN+rVV10", "starting_structure": "a calculated one from the Open Quantum Materials Database"}, "values": {"electron_mass_mₑ": 1.6, "electron_masses_by_direction_mₑ": {"at 8° from the normal to the bc plane": 0.75, "at 10° from c": 2.9, "at 7° from the normal to the ac plane": 7.0}, "electron_density_of_states_mass_mₑ": 2.1, "effective_density_of_conduction_states_at_300_K_per_cm3": 7.4e+19, "conduction_bottom_at": "zone-boundary point k = (0.5, 0, 0)", "distance_to_the_next_conduction_band_eV": 0.63, "hole_mass_mₑ": 2.5, "hole_masses_by_direction_mₑ": {"at 5° from b": 1.4, "at 7° from the normal to the ab plane": 2.2, "at 7° from the normal to the bc plane": 17}, "hole_density_of_states_mass_mₑ": 4.1, "effective_density_of_valence_states_at_300_K_per_cm3": 2.1e+20, "valence_top_at": "near k = (0.26, 0, 0.08)", "distance_to_the_next_valence_band_eV": 0.07}, "ground_state": {"method": "r²SCAN+rVV10", "program": "dft", "energy_above_hull_meV_per_atom": 0, "magnetic_order": "none"}, "notes_on_the_results": {"notes": ["HSE06 puts the valence top at Γ, so the holes' masses may differ from these."]}, "run_times": {"this_property": ["r²SCAN+rVV10 single point with band energies, 5 runs (15 atoms, 24 k-points): from 18 s (bands at 61 k-points) to 79 s (bands at 320 k-points) on 16 vCPUs (Intel Xeon), summing to 4.0 min.", "r²SCAN+rVV10 single point with band energies (15 atoms, 24 k-points, bands at 1 k-point): 24 s on 4 vCPUs (Intel Xeon).", "BoltzTraP2, band interpolation and Boltzmann transport (15 atoms, 5 bands, 574 irreducible k-points): 4 s on 4 vCPUs (AMD EPYC).", "Together these used 67 vCPU-minutes."]}}